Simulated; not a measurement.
{"formula": "Sc2HfZr3N6", "space_group": "C2/m", "property": "optical response and colour of a metal", "method": {"name": "r²SCAN", "program": "dft", "known_error": "In our tests on 21 metals, its reflectance near 633 nm missed the measured one by 4 percentage points in the median, but by 19 to 28 in copper, TiN and AuAl₂, and in an earlier test by 38 in VN."}, "notes": ["The spectrum is that of independent particles, without local fields or spin–orbit coupling. The free electrons' damping isn't calculated, but taken as 0.1 eV. The transitions between bands are smeared by 0.1 eV, and their lifetimes, which would smooth peaks and dips, are left out.", "A reflectance is a flat surface's at normal incidence, and the colour is that of its mirror reflection in daylight. They and ε are means over polarisations. The film is free-standing and has that mean ε, and the sunlight is AM1.5G. The sphere is far smaller than the wavelength, and a value for a range is a mean over photon energy. The dip is the lowest clear local minimum from 390 to 750 nm, and its place is only rough.", "The lowest plasmon is taken as the first energy at which ε₁ rises through zero with an ε₂ under 2, or under 5 if that zero is sharp. The strongest peak of energy loss can lie far higher."], "structure": {"cell": {"a": 5.557, "b": 9.627, "c": 5.578, "beta": 109.36}, "sites": [["Sc", "4g", 0, 0.3331, 0], ["Hf", "2a", 0, 0, 0], ["Zr", "2d", 0, 0.5, 0.5], ["Zr", "4h", 0, 0.1691, 0.5], ["N", "4i", 0.2487, 0, 0.7532], ["N", "8j", 0.2468, 0.1657, 0.2441]], "relaxed_in": "r²SCAN", "starting_structure": "a calculated one from the Alexandria database"}, "values": {"unscreened_plasma_energy_of_free_electrons_eV": 6.53, "least_unscreened_plasma_energy_over_polarisations_eV": 6.12, "polarisation_of_plasmon_and_onset": "none, as they are those of the mean ε", "lowest_plasmon_eV": 2.69, "interband_onset_eV": null, "width_of_clear_window_above_plasmon_eV": 0.09, "reflectance_percent": {"450 nm": 7, "550 nm": 85, "633 nm": 90, "650 nm": 90}, "permittivity_at_633_nm": {"ε1": -8.6, "ε2": 1.6}, "dip_in_reflectance": {"wavelength_nm": 450, "reflectance_percent": 7}, "interband_ε2": {"0.5 eV": 25, "0.75 eV": 29, "1 eV": 12, "1.25 eV": 4.9, "1.5 eV": 2.5, "2 eV": 0.96, "3 eV": 1.5, "5 eV": 5.0}, "plasmonic_quality_−ε1/ε2_at_633_nm": 5.4, "colour_CIELAB": {"L*": 93, "a*": -16, "b*": 64, "C*": 65}, "sunlight_absorbed_by_an_opaque_piece_percent": 22, "daylight_through_a_10_nm_film_percent": 81, "width_of_hyperbolic_range_eV": 0.0, "absorption_of_a_small_sphere_in_water_um2_per_um3": {"400 to 700 nm": 53, "700 to 1350 nm": 1.8}, "mean_interband_ε2_from_800_to_2500_nm": 13}, "ground_state": {"method": "r²SCAN", "program": "dft", "energy_above_hull_meV_per_atom": 10, "magnetic_order": "none"}, "notes_on_the_results": {"notes": ["The free electrons' plasma energy is 6.53 eV (6.8 nearly perpendicular to the bc plane, 6.6 along b and 6.1 at 3° from c). With the transitions between bands, the lowest plasmon lies at 2.69 eV, where the mean ε₁ rises through zero and ε₂, with the free electrons' part, is 0.80.", "The mean ε₂ of the transitions between bands is already over 1 at 0.3 eV, the lowest energy that is looked at, so no onset is given. But it falls under 1 higher up. Counting only energies below 5 eV, it stays there longest from 1.98 eV, and that stretch ends at 2.78 eV. It stays under 1 from the plasmon up to 2.78 eV, which is a clear window of 0.09 eV, less than the transitions are smeared by.", "At 633 nm, depending on the polarisation, the reflectance runs from 84 to 93%, a contrast of 9 points.", "Between 0.5 and 5 eV, a small sphere of it in water absorbs with its most prominent peak at 2.34 eV, where its cross-section for each volume is 311 μm² per μm³ and ε is −3.5 + 0.63i. The sphere's plasmon needs ε₁ near −3.5 and a small ε₂."]}, "run_times": {"this_property": ["r²SCAN single point with independent-particle optics (12 atoms, 8×8×8 k-mesh, 136 bands, k·p interpolation between the k-points): 68 s on 16 vCPUs (AMD EPYC)."]}}